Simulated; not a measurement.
{"formula": "V4Ru5Ga", "space_group": "P4/mmm", "property": "magnetic moments under pressure", "method": {"name": "r²SCAN, from cells of slightly less and more volume with the shape and atoms relaxed, at 0 K", "program": "dft", "known_error": "In our tests of r²SCAN on three strongly magnetic metals, the net moment's fall with pressure was within 12% of the measured one in two of them, but three times too small in YFe₂, and in 29 crystals whose d ln m/d ln V was 1 or more, another meta-GGA found no magnetic order in half, and typically differed by a factor of two in the rest."}, "notes": ["The remaining notes are on the crystal's structure and ground state.", "r²SCAN can give a metal moments that are too large, or that the real one lacks, and can choose the wrong order."], "caution": "The crystal's structure or ground state is in some doubt; see the notes after the results.", "structure": {"cell": {"a": 2.993, "c": 14.966}, "sites": [["V", "2g", 0, 0, 0.1007], ["V", "2g", 0, 0, 0.3028], ["Ru", "1c", 0.5, 0.5, 0], ["Ru", "2h", 0.5, 0.5, 0.1972], ["Ru", "2h", 0.5, 0.5, 0.3969], ["Ga", "1b", 0, 0, 0.5]], "relaxed_in": "r²SCAN", "starting_structure": "a calculated one from the Alexandria database"}, "values": {"log_moment_slope_with_log_volume": 4.15, "hydrostatic_bulk_modulus_GPa": 250}, "ground_state": {"method": "r²SCAN", "program": "dft", "energy_above_hull_meV_per_atom": 35, "magnetic_order": "ferromagnetic", "kind_of_order_is_decided_in_this_method": false}, "notes_on_the_results": {"notes": ["With 2% less and more volume (steps of 0.02 in ln V), and the shape and atoms relaxed, in the same magnetic order, the pressure changes by +5.23 and −4.75 GPa, which is a bulk modulus of 250 GPa. Each 1% of volume changes a by 0.33% and c by 0.33%.", "The integral of the spin density's size, which is 0.37 μB per atom, changes by −8.04% when squeezed and by +8.55% when stretched, so d ln m/d ln V is 4.15. The net moment changes by −0.115 and +0.106 μB per formula unit.", "The remaining notes are on the crystal's structure and ground state.", "The magnetic order is undecided, since the lowest states are too close to rank with confidence."]}, "run_times": {"this_property": ["r²SCAN relaxation in a fixed cell, 5 runs (10 atoms, 676 k-points, spin-polarised): from 12 s (2 steps) to 63 s (3 steps) on 16 vCPUs, summing to 2.8 min."]}}